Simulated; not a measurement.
{"formula": "Y5Ru4Rh", "space_group": "P4/mmm", "property": "electric field gradients and quadrupole couplings", "method": {"name": "r²SCAN", "program": "dft", "known_error": "In our tests on 74 crystals, 83 quadrupole couplings of various elements lay typically 10% from the measured ones, and within 25% four times in five, though small ones can be far off."}, "caution": "Some of these results are doubtful; see the notes after them.", "structure": {"cell": {"a": 3.398, "c": 16.959}, "sites": [["Y", "1a", 0, 0, 0], ["Y", "2g", 0, 0, 0.1993], ["Y", "2g", 0, 0, 0.398], ["Ru", "2h", 0.5, 0.5, 0.0998], ["Ru", "2h", 0.5, 0.5, 0.3008], ["Rh", "1d", 0.5, 0.5, 0.5]], "relaxed_in": "r²SCAN", "starting_structure": "a calculated one from the Alexandria database"}, "values": {"sites": null}, "ground_state": {"method": "r²SCAN", "program": "dft", "energy_above_hull_meV_per_atom": 22, "magnetic_order": "none"}, "notes_on_the_results": {"notes": ["The gradients are for atoms at rest. Vzz is the tensor's principal value of largest size, in 10²¹ V/m², and η its asymmetry. C_Q is the size of eQVzz/h, for ¹⁰¹Ru, which has spin 5/2 and Q = +460 mb (Stone, IAEA, INDC(NDS)-0833, 2021). A site's number counts its element's sites in the structure's order. None is given as a value, since a gradient at Ru didn't settle.", "The gradient at Ru1 didn't settle, since its Vzz of about −0.20 changes by 0.09 on a coarser mesh of k-points.", "At Ru2, Vzz = +1.18 along c and η = 0, so ¹⁰¹Ru has C_Q = 13.1 MHz and its highest NQR line at 3.93 MHz. A coarser mesh of k-points changes it by 7%.", "By Löwdin's projections, Ru2's d orbitals hold 7.57 electrons, and dxy + dx²−y² − (dxz + dyz)/2 − dz² is −0.01, with z along the axis of Vzz. These counts move charge from anions to cations, so they compare only between sites with like neighbours, and to about 0.03 electron. A positive imbalance makes Vzz more positive, but uneven p orbitals, which aren't counted, often outweigh it.", "Vzz at other sites: Y1 +0.42, Y2 +0.08, Y3 −0.02, Rh −1.29. Vzz at Y2 and Y3 is unsure, since it changes much with the k-points.", "At another element's site that isn't called unsure, a coarser mesh of k-points may change the gradient by up to a quarter, or by 0.04 × 10²¹ V/m² where it is small."]}, "run_times": {"this_property": ["r²SCAN single point with electric field gradients, 2 runs (10 atoms): 7 s (1,014 k-points) and 18 s (2,028 k-points) on 16 vCPUs (AMD EPYC).", "r²SCAN single point (10 atoms, 400 k-points): 44 s on 4 vCPUs (Intel Xeon).", "Together these used 9.6 vCPU-minutes."]}}